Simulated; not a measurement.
{"formula": "Cr4Ni5Rh4", "space_group": "I4/m", "property": "magnetic ground state among collinear orders", "method": {"name": "r²SCAN", "program": "dft", "known_error": "On metals of V to Ni other than oxides and halides in our tests, it told rightly whether a magnet has a net moment or is an antiferromagnet in 82 of 96, made strong magnets' net moments 14% too large on average, and gave moments to 13 of 22 that have no magnetic order. Its competing phases and elements may have used any of our builds. Put on one zero, their energies agreed within 0.13 meV per atom in nine of ten, but about one magnetic run in fifty ended in another state."}, "notes": ["The moments are spins alone, and a site's is that within a sphere whose radius is about 0.4 of its atom's shortest bond.", "A label such as Ni1 counts that element's sites, in the structure's order.", "r²SCAN puts the magnetic metals Cr, Fe and Co too low in energy beside many of their compounds, so one that has been made can seem unstable, most of all where that element is among its competing phases.", "Plain r²SCAN's moments in the antiferromagnetic metals that we tested were about right where the measured ones are large, but 1 to 2 μB too high where those are about 2 μB or less. Plain r²SCAN also gives moments, small or large, to many metals that have no magnetic order."], "caution": "Some of these results are doubtful; see the notes after them.", "structure": {"cell": {"a": 9.373, "c": 3.657}, "sites": [["Cr", "8h", 0.1501, 0.2259, 0], ["Ni", "2a", 0, 0, 0], ["Ni", "8h", 0.3171, 0.4604, 0], ["Rh", "8h", 0.0802, 0.6237, 0]], "relaxed_in": "r²SCAN", "starting_structure": "a calculated one from the Alexandria database"}, "values": {"magnetic_order": "antiferromagnetic", "kind_of_order_is_decided_in_this_method": true, "net_moment_μB_per_formula_unit": 0.0, "site_moments_μB": {"Cr": [2.6, -2.6], "Ni1": [0.48, -0.48], "Ni2": [0.51, -0.51], "Rh": [0.11, -0.11]}, "list_of_orders": [{"order": "the ground state's order (spins opposed in all of the Cr–Cr pairs at 2.74 Å and none at 3.52 Å)", "energy_meV_per_magnetic_atom": -43}, {"order": "spins opposed in half of the Cr–Cr pairs at 2.74 Å and all at 3.52 Å", "energy_meV_per_magnetic_atom": -10.7}, {"order": "spins opposed in half of the Cr–Cr pairs at 2.74 Å and none at 3.52 Å", "energy_meV_per_magnetic_atom": -4.7}, {"order": "parallel spins", "energy_meV_per_magnetic_atom": 0}]}, "ground_state": {"method": "r²SCAN", "program": "dft", "energy_above_hull_meV_per_atom": 72}, "notes_on_the_results": {"notes": ["By their coarse meshes of k-points, the list's energies can be several meV off.", "Spins are parallel out to 2.58 Å, and opposed in all of the Cr–Cr pairs at 2.66 Å and in all of the Cr–Ni2 pairs at 2.70 Å. That leaves out the Ni atoms with smaller moments.", "This is the lowest state found from 12 collinear starts. The list's distances and energies, per magnetic atom, are from rougher runs with fewer k-points, on the structure relaxed from parallel spins. With the two compared states relaxed and with the full k-points, this state lies 53 meV per magnetic atom below parallel spins. The list leaves out further states, from +3.4 up. The atoms that count as magnetic here are all of the Cr and 4/5 of the Ni."]}}